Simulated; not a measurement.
{"material": "amorphous Si₀.₆Pr₀.₄O₁.₈ on GaN", "family": "amorphous insulators on GaN and silicon carbide", "design": {"channel": "GaN", "host": "Si", "guest": "Pr", "share": 0.4, "nitrogen": 0}, "what": "one periodic stack of amorphous Si₀.₆Pr₀.₄O₁.₈ and GaN(0001), with two interfaces", "formula": "Ga120Pr16H18N120O81Si24", "method": "Quenched from the melt with the learned potential PET-MAD, and partly relaxed in r²SCAN (our DFT code) with the channel's inner planes held. The barriers use this stack's line-up, HSE06 edges for the channel, and dielectric-dependent PBE0 edges for the vibrating glass. The channel is two mirrored halves, whose backs are capped with hydrogen and face each other across a gap.", "check_against_measurements": {"summary": "Barriers for holes were compared with 18 photoemission values from three groups, mostly of simple oxides on GaN. A change of insulator within one group's values was 0.63 eV off, against 1.03 eV for predicting no change, but among the metal oxides alone it was hardly better than predicting no change. Barriers for electrons failed the same check (1.6 eV off, no better than no change), and oxynitrides, the interface's own dipole and the other properties are unchecked.", "properties": {"barrier for holes": {"bar": "missed, with an error in a change of 0.63 eV, where 0.5 was allowed and predicting no change gives 1.03", "least_change_taken_as_resolved": "0.65 eV"}}, "failed": {"barrier for electrons": "an error in a change of 1.63 eV, against a bar of 0.50 and 1.60 for predicting no change"}}, "known_limit": "Against 12 measured cases on GaN and SiC, ten of this method's conduction edges were within about 0.8 eV, as often high as low. MgO's was about 3 eV too low, and that of an oxide of Al and Ti 1.5 eV too high. So a change in the barrier for electrons between insulators was no better than predicting none. Where our DFT code holds a lanthanide's 4f shell in the core, it uses pslibrary's PAW files with an added f projector. That projector was set by agreement with VASP, so a repeat in VASP isn't wholly independent.", "caveats": ["The learned potential treated Pr as La. DFT has Pr with its 4f shell in the core, so the edges leave out any 4f levels.", "By our own rule, a cell is partly crystallised if its cations' strongest Bragg peak is over half a perfect crystal's. Glassy ones have 0.15 to 0.4 of it, and some lie between.", "The hybrid's gaps of these glasses can miss those of real films by about 2 eV either way. Silica's is 9.9 eV against a measured 8.9 (Afanas'ev and Stesmans, 2000), and MgO's barriers on GaN are 2.3 eV for holes and 0.1 for electrons, against a measured 1.2 and 2.8 (Supardan and colleagues, 2019)."], "against_photoemission": "This very pair wasn't compared. In the check's SiO₂ on GaN, the barrier for holes is within 0.1 eV of the median of 2 series of measurements (whose values span 1.2 eV). This design may miss by another amount.", "quench_ps": 14.1, "partly_crystallised": false, "strongest_bragg_peak_of_the_cations": 0.26, "barriers_ev": {"electrons": 3.312, "holes": 0.729}, "r2scan_gap_at_one_k_point_ev": 1.939, "largest_force_left_ev_angstrom": 0.123, "structure_from_learned_potential": {"lattice_angstrom": [[9.567, 5.524, 0.0], [-9.567, 5.524, 0.0], [0.0, 0.0, 47.383]], "sites_fractional": [["Ga", 0.9954, 0.5003, 0.5948], ["Ga", 0.1766, 0.837, 0.5931], ["Ga", 0.0014, 0.9987, 0.5927], ["Ga", 0.1685, 0.3325, 0.5926], ["Ga", 0.3331, 0.6612, 0.591], ["Ga", 0.3312, 0.1641, 0.5927], ["Ga", 0.5006, 0.5, 0.5915], ["Ga", 0.6629, 0.8306, 0.5936], ["Ga", 0.5049, 0.9979, 0.5885], ["Ga", 0.6621, 0.3287, 0.5907], ["Ga", 0.835, 0.6684, 0.59], ["Ga", 0.8298, 0.1639, 0.5855], ["N", 0.1655, 0.6645, 0.5799], ["N", 0.3386, 0.0016, 0.578], ["N", 0.1644, 0.1647, 0.5791], ["N", 0.3326, 0.4962, 0.5772], ["N", 0.4989, 0.827, 0.578], ["N", 0.4967, 0.3309, 0.5789], ["N", 0.6667, 0.6671, 0.5782], ["N", 0.8316, 0.9971, 0.5788], ["N", 0.6688, 0.17, 0.5755], ["N", 0.8298, 0.4977, 0.579], ["N", 0.0074, 0.8343, 0.579], ["N", 0.9995, 0.334, 0.5803], ["Ga", 0.1665, 0.6667, 0.538], ["Ga", 0.3333, 0.0002, 0.537], ["Ga", 0.1665, 0.1666, 0.5377], ["Ga", 0.3336, 0.4996, 0.5368], ["Ga", 0.5001, 0.8316, 0.5369], ["Ga", 0.499, 0.333, 0.5374], ["Ga", 0.6661, 0.6665, 0.5372], ["Ga", 0.8329, 0.9977, 0.5369], ["Ga", 0.6662, 0.1676, 0.5351], ["Ga", 0.8332, 0.4995, 0.5374], ["Ga", 0.0018, 0.8338, 0.5375], ["Ga", 0.002, 0.3356, 0.5374], ["N", 0.0, 0.5, 0.5238], ["N", 0.1667, 0.8333, 0.5238], ["N", 0.0, 0.0, 0.5238], ["N", 0.1667, 0.3333, 0.5238], ["N", 0.3333, 0.6667, 0.5238], ["N", 0.3333, 0.1667, 0.5238], ["N", 0.5, 0.5, 0.5238], ["N", 0.6667, 0.8333, 0.5238], ["N", 0.5, 0.0, 0.5238], ["N", 0.6667, 0.3333, 0.5238], ["N", 0.8333, 0.6667, 0.5238], ["N", 0.8333, 0.1667, 0.5238], ["Ga", 0.0, 0.5, 0.4825], ["Ga", 0.1667, 0.8333, 0.4825], ["Ga", 0.0, 0.0, 0.4825], ["Ga", 0.1667, 0.3333, 0.4825], ["Ga", 0.3333, 0.6667, 0.4825], ["Ga", 0.3333, 0.1667, 0.4825], ["Ga", 0.5, 0.5, 0.4825], ["Ga", 0.6667, 0.8333, 0.4825], ["Ga", 0.5, 0.0, 0.4825], ["Ga", 0.6667, 0.3333, 0.4825], ["Ga", 0.8333, 0.6667, 0.4825], ["Ga", 0.8333, 0.1667, 0.4825], ["N", 0.1667, 0.6667, 0.469], ["N", 0.3333, 1.0, 0.469], ["N", 0.1667, 0.1667, 0.469], ["N", 0.3333, 0.5, 0.469], ["N", 0.5, 0.8333, 0.469], ["N", 0.5, 0.3333, 0.469], ["N", 0.6667, 0.6667, 0.469], ["N", 0.8333, 1.0, 0.469], ["N", 0.6667, 0.1667, 0.469], ["N", 0.8333, 0.5, 0.469], ["N", 0.0, 0.8333, 0.469], ["N", 1.0, 0.3333, 0.469], ["Ga", 0.1667, 0.6667, 0.4277], ["Ga", 0.3333, 1.0, 0.4277], ["Ga", 0.1667, 0.1667, 0.4277], ["Ga", 0.3333, 0.5, 0.4277], ["Ga", 0.5, 0.8333, 0.4277], ["Ga", 0.5, 0.3333, 0.4277], ["Ga", 0.6667, 0.6667, 0.4277], ["Ga", 0.8333, 1.0, 0.4277], ["Ga", 0.6667, 0.1667, 0.4277], ["Ga", 0.8333, 0.5, 0.4277], ["Ga", 0.0, 0.8333, 0.4277], ["Ga", 1.0, 0.3333, 0.4277], ["N", 0.0, 0.5, 0.4142], ["N", 0.1667, 0.8333, 0.4142], ["N", 0.0, 0.0, 0.4142], ["N", 0.1667, 0.3333, 0.4142], ["N", 0.3333, 0.6667, 0.4142], ["N", 0.3333, 0.1667, 0.4142], ["N", 0.5, 0.5, 0.4142], ["N", 0.6667, 0.8333, 0.4142], ["N", 0.5, 0.0, 0.4142], ["N", 0.6667, 0.3333, 0.4142], ["N", 0.8333, 0.6667, 0.4142], ["N", 0.8333, 0.1667, 0.4142], ["Ga", 0.0, 0.5, 0.3729], ["Ga", 0.1667, 0.8333, 0.3729], ["Ga", 0.0, 0.0, 0.3729], ["Ga", 0.1667, 0.3333, 0.3729], ["Ga", 0.3333, 0.6667, 0.3729], ["Ga", 0.3333, 0.1667, 0.3729], ["Ga", 0.5, 0.5, 0.3729], ["Ga", 0.6667, 0.8333, 0.3729], ["Ga", 0.5, 0.0, 0.3729], ["Ga", 0.6667, 0.3333, 0.3729], ["Ga", 0.8333, 0.6667, 0.3729], ["Ga", 0.8333, 0.1667, 0.3729], ["N", 0.1667, 0.6667, 0.3594], ["N", 0.3333, 1.0, 0.3594], ["N", 0.1667, 0.1667, 0.3594], ["N", 0.3333, 0.5, 0.3594], ["N", 0.5, 0.8333, 0.3594], ["N", 0.5, 0.3333, 0.3594], ["N", 0.6667, 0.6667, 0.3594], ["N", 0.8333, 1.0, 0.3594], ["N", 0.6667, 0.1667, 0.3594], ["N", 0.8333, 0.5, 0.3594], ["N", 0.0, 0.8333, 0.3594], ["N", 1.0, 0.3333, 0.3594], ["H", 0.3333, 1.0, 0.3379], ["H", 0.1667, 0.1667, 0.3379], ["H", 0.3333, 0.5, 0.3379], ["H", 0.5, 0.8333, 0.3379], ["H", 0.6667, 0.6667, 0.3379], ["H", 0.6667, 0.1667, 0.3379], ["H", 0.8333, 0.5, 0.3379], ["H", 0.0, 0.8333, 0.3379], ["H", 1.0, 0.3333, 0.3379], ["Ga", 0.0101, 0.5004, 0.0003], ["Ga", 0.1735, 0.8388, 0.0004], ["Ga", 0.9992, 0.9984, 0.0065], ["Ga", 0.1609, 0.3269, 0.0015], ["Ga", 0.3406, 0.6572, 0.0005], ["Ga", 0.3385, 0.1729, 0.0015], ["Ga", 0.4903, 0.5132, 0.0001], ["Ga", 0.6677, 0.8311, 0.9998], ["Ga", 0.4979, 0.0009, 0.9986], ["Ga", 0.6707, 0.337, 0.9985], ["Ga", 0.8343, 0.6592, 0.9975], ["Ga", 0.8273, 0.1651, 0.0009], ["N", 0.1766, 0.6729, 0.0128], ["N", 0.3358, 0.0034, 0.0147], ["N", 0.1668, 0.1621, 0.0149], ["N", 0.3201, 0.4879, 0.0169], ["N", 0.5028, 0.8364, 0.0126], ["N", 0.5052, 0.3468, 0.0117], ["N", 0.6716, 0.6661, 0.0123], ["N", 0.8332, 0.9994, 0.0145], ["N", 0.6609, 0.1671, 0.0132], ["N", 0.8414, 0.5006, 0.0131], ["N", 0.9985, 0.8287, 0.012], ["N", 0.9952, 0.3275, 0.0141], ["Ga", 0.1685, 0.6675, 0.0545], ["Ga", 0.3343, 0.0003, 0.0552], ["Ga", 0.1681, 0.1676, 0.056], ["Ga", 0.3321, 0.4988, 0.0565], ["Ga", 0.5002, 0.8344, 0.0543], ["Ga", 0.5017, 0.3361, 0.054], ["Ga", 0.6678, 0.6664, 0.0542], ["Ga", 0.832, 0.0, 0.0557], ["Ga", 0.665, 0.1666, 0.0545], ["Ga", 0.8344, 0.4998, 0.0544], ["Ga", 0.9995, 0.8307, 0.055], ["Ga", 0.9995, 0.3327, 0.0551], ["N", 0.0, 0.5, 0.0683], ["N", 0.1667, 0.8333, 0.0683], ["N", 0.0, 0.0, 0.0683], ["N", 0.1667, 0.3333, 0.0683], ["N", 0.3333, 0.6667, 0.0683], ["N", 0.3333, 0.1667, 0.0683], ["N", 0.5, 0.5, 0.0683], ["N", 0.6667, 0.8333, 0.0683], ["N", 0.5, 0.0, 0.0683], ["N", 0.6667, 0.3333, 0.0683], ["N", 0.8333, 0.6667, 0.0683], ["N", 0.8333, 0.1667, 0.0683], ["Ga", 0.0, 0.5, 0.1096], ["Ga", 0.1667, 0.8333, 0.1096], ["Ga", 0.0, 0.0, 0.1096], ["Ga", 0.1667, 0.3333, 0.1096], ["Ga", 0.3333, 0.6667, 0.1096], ["Ga", 0.3333, 0.1667, 0.1096], ["Ga", 0.5, 0.5, 0.1096], ["Ga", 0.6667, 0.8333, 0.1096], ["Ga", 0.5, 0.0, 0.1096], ["Ga", 0.6667, 0.3333, 0.1096], ["Ga", 0.8333, 0.6667, 0.1096], ["Ga", 0.8333, 0.1667, 0.1096], ["N", 0.1667, 0.6667, 0.1231], ["N", 0.3333, 1.0, 0.1231], ["N", 0.1667, 0.1667, 0.1231], ["N", 0.3333, 0.5, 0.1231], ["N", 0.5, 0.8333, 0.1231], ["N", 0.5, 0.3333, 0.1231], ["N", 0.6667, 0.6667, 0.1231], ["N", 0.8333, 1.0, 0.1231], ["N", 0.6667, 0.1667, 0.1231], ["N", 0.8333, 0.5, 0.1231], ["N", 0.0, 0.8333, 0.1231], ["N", 1.0, 0.3333, 0.1231], ["Ga", 0.1667, 0.6667, 0.1644], ["Ga", 0.3333, 1.0, 0.1644], ["Ga", 0.1667, 0.1667, 0.1644], ["Ga", 0.3333, 0.5, 0.1644], ["Ga", 0.5, 0.8333, 0.1644], ["Ga", 0.5, 0.3333, 0.1644], ["Ga", 0.6667, 0.6667, 0.1644], ["Ga", 0.8333, 1.0, 0.1644], ["Ga", 0.6667, 0.1667, 0.1644], ["Ga", 0.8333, 0.5, 0.1644], ["Ga", 0.0, 0.8333, 0.1644], ["Ga", 1.0, 0.3333, 0.1644], ["N", 0.0, 0.5, 0.1779], ["N", 0.1667, 0.8333, 0.1779], ["N", 0.0, 0.0, 0.1779], ["N", 0.1667, 0.3333, 0.1779], ["N", 0.3333, 0.6667, 0.1779], ["N", 0.3333, 0.1667, 0.1779], ["N", 0.5, 0.5, 0.1779], ["N", 0.6667, 0.8333, 0.1779], ["N", 0.5, 0.0, 0.1779], ["N", 0.6667, 0.3333, 0.1779], ["N", 0.8333, 0.6667, 0.1779], ["N", 0.8333, 0.1667, 0.1779], ["Ga", 0.0, 0.5, 0.2193], ["Ga", 0.1667, 0.8333, 0.2193], ["Ga", 0.0, 0.0, 0.2193], ["Ga", 0.1667, 0.3333, 0.2193], ["Ga", 0.3333, 0.6667, 0.2193], ["Ga", 0.3333, 0.1667, 0.2193], ["Ga", 0.5, 0.5, 0.2193], ["Ga", 0.6667, 0.8333, 0.2193], ["Ga", 0.5, 0.0, 0.2193], ["Ga", 0.6667, 0.3333, 0.2193], ["Ga", 0.8333, 0.6667, 0.2193], ["Ga", 0.8333, 0.1667, 0.2193], ["N", 0.1667, 0.6667, 0.2328], ["N", 0.3333, 1.0, 0.2328], ["N", 0.1667, 0.1667, 0.2328], ["N", 0.3333, 0.5, 0.2328], ["N", 0.5, 0.8333, 0.2328], ["N", 0.5, 0.3333, 0.2328], ["N", 0.6667, 0.6667, 0.2328], ["N", 0.8333, 1.0, 0.2328], ["N", 0.6667, 0.1667, 0.2328], ["N", 0.8333, 0.5, 0.2328], ["N", 0.0, 0.8333, 0.2328], ["N", 1.0, 0.3333, 0.2328], ["H", 0.3333, 1.0, 0.2543], ["H", 0.1667, 0.1667, 0.2543], ["H", 0.3333, 0.5, 0.2543], ["H", 0.5, 0.8333, 0.2543], ["H", 0.6667, 0.6667, 0.2543], ["H", 0.6667, 0.1667, 0.2543], ["H", 0.8333, 0.5, 0.2543], ["H", 0.0, 0.8333, 0.2543], ["H", 1.0, 0.3333, 0.2543], ["O", 0.1909, 0.2107, 0.9138], ["Pr", 0.0495, 0.7852, 0.9192], ["O", 0.7549, 0.7432, 0.7572], ["O", 0.9075, 0.6857, 0.7956], ["O", 0.302, 0.1277, 0.6305], ["O", 0.4193, 0.9864, 0.8587], ["O", 0.2935, 0.05, 0.7696], ["O", 0.5691, 0.3313, 0.8366], ["O", 0.4047, 0.4546, 0.8401], ["O", 0.6734, 0.5719, 0.8601], ["O", 0.6872, 0.8216, 0.6323], ["O", 0.9661, 0.054, 0.9441], ["Si", 0.5563, 0.4706, 0.8361], ["Si", 0.7947, 0.4846, 0.9402], ["Si", 0.9514, 0.3948, 0.8499], ["O", 0.4563, 0.9837, 0.9592], ["O", 0.941, 0.5365, 0.8431], ["O", 0.2976, 0.0325, 0.9168], ["Pr", 0.967, 0.7695, 0.8491], ["Pr", 0.7686, 0.419, 0.8044], ["O", 0.705, 0.1973, 0.7099], ["Si", 0.793, 0.1374, 0.6902], ["O", 0.3185, 0.5979, 0.8002], ["Si", 0.3998, 0.7396, 0.8192], ["O", 0.3608, 0.1653, 0.9638], ["O", 0.7975, 0.1343, 0.9634], ["Si", 0.3315, 0.8306, 0.8728], ["Si", 0.1621, 0.0739, 0.7642], ["Pr", 0.1972, 0.3055, 0.7079], ["O", 0.6423, 0.3656, 0.7371], ["Si", 0.0592, 0.4769, 0.7412], ["O", 0.2498, 0.8178, 0.7349], ["Pr", 0.122, 0.3672, 0.7999], ["O", 0.1082, 0.4135, 0.8531], ["O", 0.8332, 0.8699, 0.8085], ["O", 0.9843, 0.6636, 0.6847], ["O", 0.1581, 0.1832, 0.7856], ["O", 0.3769, 0.8595, 0.8059], ["O", 0.7727, 0.2552, 0.7646], ["Si", 0.2989, 0.0105, 0.6507], ["O", 0.5945, 0.1613, 0.8037], ["O", 0.2357, 0.862, 0.6319], ["O", 0.374, 0.7934, 0.6901], ["O", 0.3084, 0.1975, 0.8695], ["Pr", 0.7855, 0.511, 0.6621], ["O", 0.9092, 0.3202, 0.818], ["O", 0.2117, 0.9689, 0.68], ["O", 0.83, 0.6878, 0.6291], ["O", 0.1745, 0.5726, 0.7164], ["O", 0.0605, 0.5427, 0.7714], ["Pr", 0.1686, 0.7895, 0.7841], ["Pr", 0.5188, 0.616, 0.7717], ["O", 0.7119, 0.8593, 0.9617], ["Pr", 0.41, 0.0597, 0.72], ["O", 0.198, 0.3577, 0.6308], ["O", 0.1667, 0.77, 0.8786], ["Pr", 0.2859, 0.4291, 0.8808], ["Si", 0.7201, 0.9231, 0.8158], ["O", 0.1874, 0.8846, 0.9616], ["O", 0.9787, 0.5175, 0.6327], ["O", 0.4316, 0.2669, 0.7009], ["Si", 0.3416, 0.4929, 0.6417], ["Si", 0.0733, 0.4732, 0.9328], ["O", 0.4644, 0.0736, 0.6625], ["Pr", 0.3716, 0.1058, 0.825], ["O", 0.7172, 0.3545, 0.9609], ["Si", 0.7981, 0.0112, 0.9456], ["O", 0.6917, 0.4727, 0.9142], ["Pr", 0.5749, 0.7428, 0.6882], ["Pr", 0.1658, 0.6501, 0.6624], ["O", 0.1581, 0.096, 0.7299], ["Si", 0.8331, 0.8302, 0.642], ["Si", 0.6815, 0.592, 0.8948], ["O", 0.9107, 0.4375, 0.7256], ["O", 0.717, 0.9796, 0.916], ["Si", 0.3176, 0.7298, 0.7214], ["O", 0.1, 0.3577, 0.7473], ["O", 0.9701, 0.9672, 0.6307], ["O", 0.4278, 0.8551, 0.9003], ["O", 0.7034, 0.9711, 0.693], ["O", 0.3389, 0.5075, 0.6756], ["O", 0.6415, 0.5378, 0.6973], ["O", 0.8528, 0.6338, 0.9581], ["Si", 0.089, 0.2168, 0.9382], ["O", 0.441, 0.711, 0.7346], ["O", 0.0231, 0.3084, 0.9248], ["Si", 0.3367, 0.0228, 0.9502], ["O", 0.1824, 0.2973, 0.9646], ["O", 0.0777, 0.9615, 0.8875], ["O", 0.4485, 0.6214, 0.9729], ["O", 0.5877, 0.0194, 0.6229], ["O", 0.8364, 0.7268, 0.8977], ["O", 0.6403, 0.2903, 0.6295], ["Si", 0.2222, 0.0993, 0.8951], ["Si", 0.5386, 0.4075, 0.7173], ["O", 0.4404, 0.4417, 0.7373], ["O", 0.6186, 0.5332, 0.8048], ["O", 0.5649, 0.7787, 0.8142], ["O", 0.4843, 0.4997, 0.6304], ["O", 0.8385, 0.2969, 0.8728], ["O", 0.8269, 0.8082, 0.6757], ["O", 0.1465, 0.9052, 0.8228], ["O", 0.7401, 0.9893, 0.8461], ["O", 0.3557, 0.7187, 0.8525], ["O", 0.0197, 0.9101, 0.7656], ["Pr", 0.6585, 0.0807, 0.8787], ["O", 0.5379, 0.5914, 0.9029], ["Si", 0.6436, 0.0999, 0.7784], ["Si", 0.7569, 0.3135, 0.7343], ["Si", 0.6107, 0.142, 0.644], ["O", 0.5384, 0.0271, 0.753], ["O", 0.9577, 0.211, 0.6954], ["O", 0.0933, 0.5081, 0.9662], ["Si", 0.8699, 0.797, 0.7817], ["Pr", 0.0064, 0.853, 0.7069], ["O", 0.9438, 0.5081, 0.9249], ["Pr", 0.4967, 0.7462, 0.9302], ["O", 0.7237, 0.0173, 0.789], ["O", 0.2203, 0.5628, 0.9164], ["O", 0.3385, 0.6348, 0.6298], ["O", 0.7572, 0.1909, 0.6602]]}, "structure_after_r2scan": {"lattice_angstrom": [[9.567, 5.524, 0.0], [-9.567, 5.524, 0.0], [0.0, 0.0, 47.383]], "sites_fractional": [["Ga", 0.9954, 0.5013, 0.5954], ["Ga", 0.1759, 0.8377, 0.5939], ["Ga", 0.0002, 0.9986, 0.5931], ["Ga", 0.1679, 0.3328, 0.5928], ["Ga", 0.3317, 0.6612, 0.5912], ["Ga", 0.3303, 0.1643, 0.5933], ["Ga", 0.4993, 0.5003, 0.5919], ["Ga", 0.6618, 0.8307, 0.594], ["Ga", 0.5024, 0.9976, 0.5886], ["Ga", 0.6618, 0.3287, 0.5917], ["Ga", 0.8338, 0.6684, 0.5907], ["Ga", 0.8295, 0.1643, 0.5864], ["N", 0.1651, 0.666, 0.5799], ["N", 0.3368, 0.0017, 0.5781], ["N", 0.1638, 0.1646, 0.5792], ["N", 0.3318, 0.4967, 0.5771], ["N", 0.4983, 0.8273, 0.5781], ["N", 0.4965, 0.331, 0.5793], ["N", 0.6659, 0.6673, 0.5783], ["N", 0.8306, 0.9973, 0.5789], ["N", 0.6679, 0.1698, 0.5759], ["N", 0.8288, 0.4978, 0.5793], ["N", 0.0065, 0.8342, 0.5793], ["N", 0.999, 0.3345, 0.5803], ["Ga", 0.1664, 0.667, 0.5383], ["Ga", 0.3329, 0.0002, 0.5373], ["Ga", 0.1664, 0.1666, 0.538], ["Ga", 0.3335, 0.4997, 0.537], ["Ga", 0.5001, 0.8315, 0.5372], ["Ga", 0.499, 0.333, 0.5379], ["Ga", 0.666, 0.6666, 0.5375], ["Ga", 0.8328, 0.9979, 0.5372], ["Ga", 0.6664, 0.1678, 0.5356], ["Ga", 0.8329, 0.4996, 0.5379], ["Ga", 0.0018, 0.8336, 0.5379], ["Ga", 0.0017, 0.3356, 0.5378], ["N", 0.0, 0.5, 0.5238], ["N", 0.1667, 0.8333, 0.5238], ["N", 0.0, 0.0, 0.5238], ["N", 0.1667, 0.3333, 0.5238], ["N", 0.3333, 0.6667, 0.5238], ["N", 0.3333, 0.1667, 0.5238], ["N", 0.5, 0.5, 0.5238], ["N", 0.6667, 0.8333, 0.5238], ["N", 0.5, 0.0, 0.5238], ["N", 0.6667, 0.3333, 0.5238], ["N", 0.8333, 0.6667, 0.5238], ["N", 0.8333, 0.1667, 0.5238], ["Ga", 0.0, 0.5, 0.4825], ["Ga", 0.1667, 0.8333, 0.4825], ["Ga", 0.0, 0.0, 0.4825], ["Ga", 0.1667, 0.3333, 0.4825], ["Ga", 0.3333, 0.6667, 0.4825], ["Ga", 0.3333, 0.1667, 0.4825], ["Ga", 0.5, 0.5, 0.4825], ["Ga", 0.6667, 0.8333, 0.4825], ["Ga", 0.5, 0.0, 0.4825], ["Ga", 0.6667, 0.3333, 0.4825], ["Ga", 0.8333, 0.6667, 0.4825], ["Ga", 0.8333, 0.1667, 0.4825], ["N", 0.1667, 0.6667, 0.469], ["N", 0.3333, 1.0, 0.469], ["N", 0.1667, 0.1667, 0.469], ["N", 0.3333, 0.5, 0.469], ["N", 0.5, 0.8333, 0.469], ["N", 0.5, 0.3333, 0.469], ["N", 0.6667, 0.6667, 0.469], ["N", 0.8333, 1.0, 0.469], ["N", 0.6667, 0.1667, 0.469], ["N", 0.8333, 0.5, 0.469], ["N", 0.0, 0.8333, 0.469], ["N", 1.0, 0.3333, 0.469], ["Ga", 0.1667, 0.6667, 0.4277], ["Ga", 0.3333, 1.0, 0.4277], ["Ga", 0.1667, 0.1667, 0.4277], ["Ga", 0.3333, 0.5, 0.4277], ["Ga", 0.5, 0.8333, 0.4277], ["Ga", 0.5, 0.3333, 0.4277], ["Ga", 0.6667, 0.6667, 0.4277], ["Ga", 0.8333, 1.0, 0.4277], ["Ga", 0.6667, 0.1667, 0.4277], ["Ga", 0.8333, 0.5, 0.4277], ["Ga", 0.0, 0.8333, 0.4277], ["Ga", 1.0, 0.3333, 0.4277], ["N", 0.0, 0.5, 0.4142], ["N", 0.1667, 0.8333, 0.4142], ["N", 0.0, 0.0, 0.4142], ["N", 0.1667, 0.3333, 0.4142], ["N", 0.3333, 0.6667, 0.4142], ["N", 0.3333, 0.1667, 0.4142], ["N", 0.5, 0.5, 0.4142], ["N", 0.6667, 0.8333, 0.4142], ["N", 0.5, 0.0, 0.4142], ["N", 0.6667, 0.3333, 0.4142], ["N", 0.8333, 0.6667, 0.4142], ["N", 0.8333, 0.1667, 0.4142], ["Ga", 0.0, 0.5, 0.3729], ["Ga", 0.1667, 0.8333, 0.3729], ["Ga", 0.0, 0.0, 0.3729], ["Ga", 0.1667, 0.3333, 0.3729], ["Ga", 0.3333, 0.6667, 0.3729], ["Ga", 0.3333, 0.1667, 0.3729], ["Ga", 0.5, 0.5, 0.3729], ["Ga", 0.6667, 0.8333, 0.3729], ["Ga", 0.5, 0.0, 0.3729], ["Ga", 0.6667, 0.3333, 0.3729], ["Ga", 0.8333, 0.6667, 0.3729], ["Ga", 0.8333, 0.1667, 0.3729], ["N", 0.1667, 0.6667, 0.3594], ["N", 0.3333, 1.0, 0.3594], ["N", 0.1667, 0.1667, 0.3594], ["N", 0.3333, 0.5, 0.3594], ["N", 0.5, 0.8333, 0.3594], ["N", 0.5, 0.3333, 0.3594], ["N", 0.6667, 0.6667, 0.3594], ["N", 0.8333, 1.0, 0.3594], ["N", 0.6667, 0.1667, 0.3594], ["N", 0.8333, 0.5, 0.3594], ["N", 0.0, 0.8333, 0.3594], ["N", 1.0, 0.3333, 0.3594], ["H", 0.3333, 1.0, 0.3379], ["H", 0.1667, 0.1667, 0.3379], ["H", 0.3333, 0.5, 0.3379], ["H", 0.5, 0.8333, 0.3379], ["H", 0.6667, 0.6667, 0.3379], ["H", 0.6667, 0.1667, 0.3379], ["H", 0.8333, 0.5, 0.3379], ["H", 0.0, 0.8333, 0.3379], ["H", 1.0, 0.3333, 0.3379], ["Ga", 0.0112, 0.5013, 0.9998], ["Ga", 0.1733, 0.8395, 0.0001], ["Ga", 0.9996, 0.0001, 0.0054], ["Ga", 0.1626, 0.3289, 0.0012], ["Ga", 0.3402, 0.6579, 0.9998], ["Ga", 0.3386, 0.1735, 0.0012], ["Ga", 0.4905, 0.5145, 0.9993], ["Ga", 0.6677, 0.8316, 0.9995], ["Ga", 0.4979, 0.0018, 0.9984], ["Ga", 0.6724, 0.3385, 0.9981], ["Ga", 0.8357, 0.6603, 0.997], ["Ga", 0.827, 0.1654, 0.0006], ["N", 0.1768, 0.6739, 0.0128], ["N", 0.3356, 0.004, 0.0147], ["N", 0.1674, 0.1633, 0.0148], ["N", 0.3215, 0.4897, 0.0168], ["N", 0.503, 0.8372, 0.0126], ["N", 0.5062, 0.3475, 0.0114], ["N", 0.6723, 0.6667, 0.0121], ["N", 0.8335, 0.0002, 0.0145], ["N", 0.6613, 0.1684, 0.0132], ["N", 0.8426, 0.502, 0.013], ["N", 0.9989, 0.8302, 0.0119], ["N", 0.9958, 0.3282, 0.0139], ["Ga", 0.1688, 0.6678, 0.0542], ["Ga", 0.3343, 0.0004, 0.055], ["Ga", 0.168, 0.1675, 0.0557], ["Ga", 0.3321, 0.499, 0.0562], ["Ga", 0.5002, 0.8346, 0.054], ["Ga", 0.502, 0.3366, 0.0536], ["Ga", 0.6678, 0.6664, 0.0539], ["Ga", 0.8322, 0.0002, 0.0554], ["Ga", 0.6649, 0.1668, 0.0542], ["Ga", 0.8346, 0.5001, 0.0541], ["Ga", 0.9994, 0.8311, 0.0546], ["Ga", 0.9995, 0.3328, 0.0547], ["N", 0.0, 0.5, 0.0683], ["N", 0.1667, 0.8333, 0.0683], ["N", 0.0, 0.0, 0.0683], ["N", 0.1667, 0.3333, 0.0683], ["N", 0.3333, 0.6667, 0.0683], ["N", 0.3333, 0.1667, 0.0683], ["N", 0.5, 0.5, 0.0683], ["N", 0.6667, 0.8333, 0.0683], ["N", 0.5, 0.0, 0.0683], ["N", 0.6667, 0.3333, 0.0683], ["N", 0.8333, 0.6667, 0.0683], ["N", 0.8333, 0.1667, 0.0683], ["Ga", 0.0, 0.5, 0.1096], ["Ga", 0.1667, 0.8333, 0.1096], ["Ga", 0.0, 0.0, 0.1096], ["Ga", 0.1667, 0.3333, 0.1096], ["Ga", 0.3333, 0.6667, 0.1096], ["Ga", 0.3333, 0.1667, 0.1096], ["Ga", 0.5, 0.5, 0.1096], ["Ga", 0.6667, 0.8333, 0.1096], ["Ga", 0.5, 0.0, 0.1096], ["Ga", 0.6667, 0.3333, 0.1096], ["Ga", 0.8333, 0.6667, 0.1096], ["Ga", 0.8333, 0.1667, 0.1096], ["N", 0.1667, 0.6667, 0.1231], ["N", 0.3333, 1.0, 0.1231], ["N", 0.1667, 0.1667, 0.1231], ["N", 0.3333, 0.5, 0.1231], ["N", 0.5, 0.8333, 0.1231], ["N", 0.5, 0.3333, 0.1231], ["N", 0.6667, 0.6667, 0.1231], ["N", 0.8333, 1.0, 0.1231], ["N", 0.6667, 0.1667, 0.1231], ["N", 0.8333, 0.5, 0.1231], ["N", 0.0, 0.8333, 0.1231], ["N", 1.0, 0.3333, 0.1231], ["Ga", 0.1667, 0.6667, 0.1644], ["Ga", 0.3333, 1.0, 0.1644], ["Ga", 0.1667, 0.1667, 0.1644], ["Ga", 0.3333, 0.5, 0.1644], ["Ga", 0.5, 0.8333, 0.1644], ["Ga", 0.5, 0.3333, 0.1644], ["Ga", 0.6667, 0.6667, 0.1644], ["Ga", 0.8333, 1.0, 0.1644], ["Ga", 0.6667, 0.1667, 0.1644], ["Ga", 0.8333, 0.5, 0.1644], ["Ga", 0.0, 0.8333, 0.1644], ["Ga", 1.0, 0.3333, 0.1644], ["N", 0.0, 0.5, 0.1779], ["N", 0.1667, 0.8333, 0.1779], ["N", 0.0, 0.0, 0.1779], ["N", 0.1667, 0.3333, 0.1779], ["N", 0.3333, 0.6667, 0.1779], ["N", 0.3333, 0.1667, 0.1779], ["N", 0.5, 0.5, 0.1779], ["N", 0.6667, 0.8333, 0.1779], ["N", 0.5, 0.0, 0.1779], ["N", 0.6667, 0.3333, 0.1779], ["N", 0.8333, 0.6667, 0.1779], ["N", 0.8333, 0.1667, 0.1779], ["Ga", 0.0, 0.5, 0.2193], ["Ga", 0.1667, 0.8333, 0.2193], ["Ga", 0.0, 0.0, 0.2193], ["Ga", 0.1667, 0.3333, 0.2193], ["Ga", 0.3333, 0.6667, 0.2193], ["Ga", 0.3333, 0.1667, 0.2193], ["Ga", 0.5, 0.5, 0.2193], ["Ga", 0.6667, 0.8333, 0.2193], ["Ga", 0.5, 0.0, 0.2193], ["Ga", 0.6667, 0.3333, 0.2193], ["Ga", 0.8333, 0.6667, 0.2193], ["Ga", 0.8333, 0.1667, 0.2193], ["N", 0.1667, 0.6667, 0.2328], ["N", 0.3333, 1.0, 0.2328], ["N", 0.1667, 0.1667, 0.2328], ["N", 0.3333, 0.5, 0.2328], ["N", 0.5, 0.8333, 0.2328], ["N", 0.5, 0.3333, 0.2328], ["N", 0.6667, 0.6667, 0.2328], ["N", 0.8333, 1.0, 0.2328], ["N", 0.6667, 0.1667, 0.2328], ["N", 0.8333, 0.5, 0.2328], ["N", 0.0, 0.8333, 0.2328], ["N", 1.0, 0.3333, 0.2328], ["H", 0.3333, 1.0, 0.2543], ["H", 0.1667, 0.1667, 0.2543], ["H", 0.3333, 0.5, 0.2543], ["H", 0.5, 0.8333, 0.2543], ["H", 0.6667, 0.6667, 0.2543], ["H", 0.6667, 0.1667, 0.2543], ["H", 0.8333, 0.5, 0.2543], ["H", 0.0, 0.8333, 0.2543], ["H", 1.0, 0.3333, 0.2543], ["O", 0.1893, 0.21, 0.9134], ["Pr", 0.0548, 0.7869, 0.9184], ["O", 0.7554, 0.743, 0.756], ["O", 0.908, 0.6857, 0.7951], ["O", 0.302, 0.1291, 0.6309], ["O", 0.4269, 0.9882, 0.8594], ["O", 0.2939, 0.0557, 0.7702], ["O", 0.566, 0.332, 0.835], ["O", 0.41, 0.4622, 0.8404], ["O", 0.6791, 0.5715, 0.8591], ["O", 0.6843, 0.8215, 0.6326], ["O", 0.9689, 0.0568, 0.9461], ["Si", 0.5582, 0.4737, 0.8352], ["Si", 0.8005, 0.4873, 0.9397], ["Si", 0.9516, 0.3938, 0.8493], ["O", 0.4561, 0.986, 0.9595], ["O", 0.9387, 0.5351, 0.843], ["O", 0.2953, 0.0315, 0.9166], ["Pr", 0.969, 0.7659, 0.8486], ["Pr", 0.7667, 0.4183, 0.8045], ["O", 0.713, 0.204, 0.7086], ["Si", 0.7975, 0.1366, 0.6901], ["O", 0.3223, 0.5988, 0.7997], ["Si", 0.3997, 0.7421, 0.8183], ["O", 0.3575, 0.1639, 0.9636], ["O", 0.792, 0.1301, 0.9634], ["Si", 0.336, 0.831, 0.873], ["Si", 0.1602, 0.0761, 0.7641], ["Pr", 0.1996, 0.3079, 0.7079], ["O", 0.6383, 0.3638, 0.7347], ["Si", 0.0612, 0.4838, 0.7404], ["O", 0.2529, 0.8262, 0.7344], ["Pr", 0.1204, 0.3718, 0.7985], ["O", 0.1094, 0.4141, 0.8521], ["O", 0.8341, 0.8721, 0.807], ["O", 0.9865, 0.6673, 0.6851], ["O", 0.1513, 0.1853, 0.7845], ["O", 0.3719, 0.8598, 0.8055], ["O", 0.7736, 0.2643, 0.7641], ["Si", 0.2992, 0.0131, 0.6517], ["O", 0.5969, 0.1613, 0.8033], ["O", 0.2349, 0.8638, 0.6327], ["O", 0.3787, 0.7977, 0.6895], ["O", 0.3097, 0.1978, 0.8693], ["Pr", 0.7898, 0.5146, 0.6629], ["O", 0.9091, 0.3216, 0.8174], ["O", 0.2108, 0.9714, 0.6806], ["O", 0.8264, 0.6868, 0.6297], ["O", 0.1762, 0.5818, 0.7157], ["O", 0.0665, 0.55, 0.7707], ["Pr", 0.1657, 0.793, 0.7831], ["Pr", 0.52, 0.6202, 0.7717], ["O", 0.7123, 0.8577, 0.9616], ["Pr", 0.4053, 0.0687, 0.7212], ["O", 0.1963, 0.3558, 0.6309], ["O", 0.1704, 0.771, 0.8785], ["Pr", 0.2841, 0.423, 0.8796], ["Si", 0.723, 0.9283, 0.8139], ["O", 0.1864, 0.8829, 0.9613], ["O", 0.9805, 0.5199, 0.633], ["O", 0.4221, 0.2718, 0.7001], ["Si", 0.3374, 0.4932, 0.6419], ["Si", 0.079, 0.4746, 0.9327], ["O", 0.4645, 0.078, 0.6638], ["Pr", 0.3766, 0.1003, 0.8245], ["O", 0.7228, 0.3576, 0.9607], ["Si", 0.7992, 0.0103, 0.9456], ["O", 0.6958, 0.4722, 0.9139], ["Pr", 0.5739, 0.7425, 0.6896], ["Pr", 0.1684, 0.6567, 0.6634], ["O", 0.1604, 0.0972, 0.7296], ["Si", 0.8301, 0.8303, 0.6427], ["Si", 0.6872, 0.5903, 0.8937], ["O", 0.9116, 0.4445, 0.7253], ["O", 0.7224, 0.9763, 0.9157], ["Si", 0.321, 0.7381, 0.721], ["O", 0.1013, 0.3638, 0.746], ["O", 0.9669, 0.9666, 0.6308], ["O", 0.4286, 0.8525, 0.9009], ["O", 0.7092, 0.972, 0.695], ["O", 0.3349, 0.5094, 0.6757], ["O", 0.6384, 0.5393, 0.6955], ["O", 0.8572, 0.636, 0.9579], ["Si", 0.0919, 0.2184, 0.9384], ["O", 0.4422, 0.7167, 0.7346], ["O", 0.0221, 0.3074, 0.9259], ["Si", 0.3354, 0.0223, 0.9498], ["O", 0.1875, 0.3005, 0.9646], ["O", 0.0765, 0.9608, 0.8871], ["O", 0.4486, 0.6232, 0.9726], ["O", 0.5765, 0.0165, 0.6234], ["O", 0.8419, 0.7244, 0.8969], ["O", 0.6447, 0.2922, 0.6305], ["Si", 0.221, 0.0985, 0.8945], ["Si", 0.5358, 0.4109, 0.7161], ["O", 0.4443, 0.4502, 0.7368], ["O", 0.6209, 0.5387, 0.8042], ["O", 0.5661, 0.7865, 0.8127], ["O", 0.4806, 0.5021, 0.6304], ["O", 0.8413, 0.2965, 0.8727], ["O", 0.8258, 0.8109, 0.6763], ["O", 0.1486, 0.908, 0.8223], ["O", 0.7474, 0.9953, 0.8442], ["O", 0.3592, 0.7212, 0.8519], ["O", 0.0207, 0.9087, 0.7646], ["Pr", 0.6646, 0.0762, 0.8778], ["O", 0.5439, 0.5909, 0.902], ["Si", 0.6472, 0.1055, 0.7773], ["Si", 0.7576, 0.3172, 0.7332], ["Si", 0.6094, 0.1409, 0.645], ["O", 0.5422, 0.0361, 0.7518], ["O", 0.9632, 0.2134, 0.6941], ["O", 0.0983, 0.5111, 0.9662], ["Si", 0.8693, 0.7959, 0.7808], ["Pr", 0.0054, 0.8576, 0.7076], ["O", 0.951, 0.5119, 0.9248], ["Pr", 0.5041, 0.7409, 0.9288], ["O", 0.7287, 0.0228, 0.787], ["O", 0.2271, 0.5583, 0.9166], ["O", 0.3305, 0.6327, 0.6298], ["O", 0.7572, 0.1806, 0.6594]]}, "definitions": "The barrier for holes is the channel's valence edge less the insulator's, and that for electrons is the insulator's conduction edge less the channel's. By our own rule, the glass's valence edge passes over one filled level for every 20 anions, which in oxides usually puts it 0.2 to 0.7 eV under the highest, and with nitrogen can put it further. Its conduction edge passes over up to as many empty levels that are spread over fewer than ten atoms.", "run_times": ["r²SCAN and HSE06 on the channel's crystal in our DFT code (4 atoms): 11 s on 16 vCPUs (Intel Xeon).", "melt, quench and vibrations of the glass with PET-MAD, 6 runs (112 atoms): 1,250 to 3,687 s each on 4 vCPUs (AMD EPYC, Intel Xeon).", "r²SCAN relaxation of the glass in our DFT code, 6 runs (112 atoms): 266 to 708 s each on 16 vCPUs (Intel Xeon).", "levels of the glass in our DFT code, once with HSE06 and twice with dielectric-dependent PBE0, 6 runs (112 atoms): 241 to 460 s each on 16 vCPUs (AMD EPYC, Intel Xeon).", "melt and quench of the insulator on the channel with PET-MAD, 10 runs (289 atoms): 926 to 1,959 s each on 16 vCPUs (AMD EPYC, Intel Xeon).", "r²SCAN relaxation of the stack in our DFT code, 10 runs (379 atoms): 460 to 1,160 s each on 16 vCPUs (AMD EPYC, Intel Xeon)."]}